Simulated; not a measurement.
{"title": "the first reaction of H• near the Si–Ge back bond of (*Ge)₂(*SiH)SiH, on Si(100)-(2×1), with one H on each dimer atom", "sort": "an etchant's first reaction at a bond", "process": "chemical etching, by neutral molecules or atoms in a vacuum, with no ions, light or solvent", "equation": "the surface + H(g) → H (on its neighbour Ge41), with the surface's Si37–Ge41 parted", "notation": "A star marks an atom that is bound to the rest of the solid, a dot a dangling bond, and (g) one molecule or atom in the gas.", "surface": "Si(100)-(2×1), with one H on each dimer atom. Ge took the place of two of the Si atoms that bind the reacting atom to the solid.", "molecules": ["H, hydrogen atom"], "method": {"slab": "The slab was cut from the bulk crystal, with 7 atomic layers and an H-capped back. The lowest 2 layers and their H are held. For this record DFT relaxed all but the 32 held atoms of the slab's 80 (Ge₂Si₅₄H₂₄), in a periodic cell of 10.87 by 10.87 Å at 90° (1.18 nm²) that is 25 Å high.", "dft": "Plane-wave PAW DFT, with a cutoff of 510 eV (around which the plane waves fade out), a 2×2 mesh of k-points shifted from Γ by 0.5 and 0.5 of a step, Gaussian smearing of 0.01 eV and a dipole correction. Each gas is one molecule in a box, at the same cutoff. Structures were converged on r²SCAN+rVV10's own forces, to 0.03 eV/Å unless a doubt says otherwise, by our optimiser, in which a learned potential only chooses the next point. Each energy is then a single point with a search for lower electronic states, magnetic ones included. The values in HSE06-D3(BJ), rev-vdW-DF2 and RPBE are such single points on r²SCAN+rVV10's structures, and not those methods' own minima or saddles. RPBE has no dispersion term, so can put a state that dispersion binds, as it does a large adsorbed molecule, far too high.", "search": "Paths were searched with the potential PET-MAD (PET-MAD-S 1.6, learned from r²SCAN without spin), with D3(BJ) added. From 3 choices of reacting atoms it relaxed 80 poses with the bonds half made, tried to climb from 4 of them to saddles, and drove the bonds from 10 other starts, and found 5 paths, repeats included. The choices were of these sorts: at the reacting atom; at its neighbour. One of the lowest paths was then tried in DFT. A lower path, or another reaction altogether, may exist. Any barrier between the gas and the path's start wasn't searched for in DFT. Beside those counts, a second search from 24 new starts, with another learned potential, offered DFT no further path. Paths that begin after some other reaction were refused.", "clusters": "A value “on a cluster” is the slab's in HSE06-D3(BJ), plus the named method's less HSE06-D3(BJ)'s on H19GeSi9, which is cut from each structure around the reacting atoms, with H on its 14 cut bonds. A gas is its own cluster. Those runs are the DFT code's, all-electron and scalar-relativistic, with the functionals in x2c-TZVPPall with added diffuse functions, and with no counterpoise correction. CCSD(T) is on restricted Hartree–Fock orbitals, with a frozen core and frozen natural orbitals, in x2c-TZVPPall, and MP2 adds the step to x2c-QZVPPall with diffuse functions, without extrapolating. Whatever the cluster leaves out, such as most of a molecule's binding by dispersion, stays the hybrid's. As a test of the cut, the change from r²SCAN+rVV10 to HSE06-D3(BJ) in the reaction energy differs by 0.03 eV between cluster and slab, or 3% of that value.", "zero_point_terms": "They are harmonic, from the vibrations of 8 atoms at and around the reacting bonds, with all the others held.", "warnings": "The optimiser's points go through the program's interface for dynamics, which can warn of a trajectory's energy whenever the search jumps to an unrelated structure. A real change of electronic state at a given structure shows against its single point, and is then listed as a doubt."}, "known_errors": ["For five abstractions of H from silanes and germane by H or Br atoms in the gas, whose measured activation energies are 0.03 to 0.22 eV, r²SCAN+rVV10 and HSE06-D3(BJ) gave no barrier, and CCSD(T) on r²SCAN+rVV10's paths was 67% too low, so all missed our mark. The highest step of one atom's removal didn't predict the measured activation energies of eight whole etches of Si and SiO₂, and missed our mark. Three of those, all by halogens or their atoms, had a stage for which no path to a stable product was found, and the other five were off by 0.8 eV on average (about 80%).", "In a random 44 steps with a whole barrier, a harder search from another seed moved that by a mean 0.04 eV (3%), and lowered no highest saddle by over 0.05 eV, but in two it found only a barrier 0.3 or 0.5 eV (5 or 48%) higher. Of eight with a partial or stray path, it lowered one by 1.05 eV (75% of those barriers' mean). Of 11 with no barrier, it gave a saddle in one. ", "Energies are electronic ones, extrapolated to no smearing, with no zero-point, thermal or entropy terms and no spin–orbit coupling. They hold for this slab and coverage, and the slab's size wasn't varied for this case.", "Only this bond was searched, so the etchant may react more easily at another. "], "doubts": ["Semilocal DFT spreads an unpaired electron too widely, which usually lowers a radical's barriers, and can remove them.", "This is the flat monohydride, whereas a wafer that was last cleaned in HF is rougher and richer in H.", "Some of these results are doubtful; see the notes after them."], "reacting_bonds": {"mechanism_searched": "A search for the cleavage of just this bond found no path from the whole etchant and surface. So this one asked only for the radical's binding to either of its atoms, and the equation tells what followed. A further try then did find a path for that cleavage, which has a record of its own.", "how_the_search_began": "at its neighbour", "bonds_to_form": ["Ge41–H81"]}, "outcome": "No barrier was found along this path. DFT followed it downhill to the reacted state. It starts 0.08 eV below the reactants apart, with the gas's nearest atom 2.4 Å from one of the surface's.", "values": [{"quantity": "barrier from the path's start to its end", "definition": "No saddle was found, in r²SCAN+rVV10. The other methods didn't test that.", "eV": {"r²SCAN+rVV10": 0.0}}, {"quantity": "reaction energy", "definition": "The energy of the path's end less that of the reactants apart. It's negative where the step releases energy. The product is the minimum in which this path ends, and may not be the lowest.", "eV": {"r²SCAN+rVV10": -0.89, "CCSD(T) on a cluster": -0.75, "HSE06-D3(BJ)": -0.83, "rev-vdW-DF2": -0.99, "RPBE": -0.76, "ωB97M-V on a cluster": -0.81}, "agreement": "The slab's 3 methods with dispersion agree on the sign, and span 0.16 eV, or 18% of r²SCAN+rVV10's value. RPBE, without dispersion, has the same sign as r²SCAN+rVV10.", "zero_point_term_to_add_eV": {"r²SCAN+rVV10": 0.18}}], "states": {"about": "All of these are r²SCAN+rVV10's, unless a key names another method. An atom's number is its place in the cell, and a bonded neighbour is any atom within about 1.3 times the sum of the covalent radii, which at a saddle can be a mere contact. Energies count from the surface before the step, with any arriving gas far away. Stiff vibrations are the harmonic ones above 1300 cm⁻¹, of the atoms around the reacting bonds alone. Bader's charges are left out where their basins were doubtful, and on a slab with covalent bonds between like atoms, where their signs can mislead. Löwdin's are on another scale, and are too positive by the electrons that their orbitals miss, as their mean shows. Atoms' moments are Hirshfeld's. A slab's gap and edges are those of the whole thin slab at its k-points, surface states and underside included, so they aren't the material's own. Those points omit Γ, so they can overstate even the slab's gap, and serve only to compare states. The dipole is the whole cell's, and is positive where its positive end is on top.", "in_order": [{"state": "the surface before the step", "is": "a minimum", "stiff_vibrations_per_cm": [2160, 2163], "bonded_neighbours_Å": {"Ge41": "Si49 2.39, Si50 2.39, Si37 2.39, Si34 2.41"}, "loewdin_charges_e": {"Ge41": -0.1, "mean of all atoms": 0.04}, "gap_eV": {"r²SCAN+rVV10": 1.68, "HSE06-D3(BJ)": 2.11}, "band_edges_from_the_vacuum_eV": {"r²SCAN+rVV10": {"highest_filled": -5.21, "lowest_empty": -3.53}, "HSE06-D3(BJ)": {"highest_filled": -5.45, "lowest_empty": -3.34}}, "dipole_e_Å": 0.04}, {"state": "the arriving gas", "is": "an atom of H", "bonded_neighbours_Å": {"H81": "none"}, "loewdin_charges_e": {"H81": 0.0, "mean of all atoms": 0.0}, "moments_muB": {"molecule": 1.0, "H81": 1.0}}, {"state": "the path's start", "is": "no minimum, but the point from which DFT's free relaxation began, as the potential's search placed it", "energy_eV": -0.08, "lengths_Å": {"Ge41–H81": 3.7}}, {"state": "the path's end", "is": "a minimum", "energy_eV": -0.89, "lengths_Å": {"Ge41–H81": 1.56}, "stiff_vibrations_per_cm": [1927, 2147, 2149], "bonded_neighbours_Å": {"Ge41": "H81 1.56, Si49 2.40, Si50 2.40, Si34 2.44", "H81": "Ge41 1.56"}, "loewdin_charges_e": {"Ge41": -0.02, "H81": -0.04, "mean of all atoms": 0.04}, "moments_muB": {"cell": 1.0, "Si37": 0.46}, "gap_eV": {"r²SCAN+rVV10": 0.89, "HSE06-D3(BJ)": 1.18}, "dipole_e_Å": -0.01, "other_bonds_since_the_reactants": "Si37–Ge41 parted"}]}, "structures": {"about": "Positions in Å of the reacting groups and the atoms that hold them, with the vacuum along +z. The minima and saddles are r²SCAN+rVV10's. The slab is periodic in its plane, so two bonded atoms may be printed a cell apart.", "the path's start": "Si34 2.70 8.17 12.47; Si37 5.45 5.42 12.24; Ge41 4.15 6.73 13.76; Si49 3.25 4.90 15.00; Si50 5.98 7.66 14.98; H81 3.42 7.47 17.31", "the path's end": "Si34 2.71 8.16 12.50; Si37 5.48 5.39 12.20; Ge41 3.78 7.11 14.43; Si49 3.22 4.86 15.07; Si50 6.03 7.69 15.04; H81 2.99 7.89 15.53"}, "notes_on_the_results": {"doubts": ["By the path's end, Si37–Ge41 parted too. The search didn't ask for that, and the energies include it."]}, "run_times": ["r²SCAN+rVV10 relaxation, with the learned potential PET-MAD choosing the steps, 5 runs (80 to 81 atoms): 48 to 403 s each on 16 vCPUs (AMD EPYC, AMD EPYC 9755, Intel Xeon).", "r²SCAN+rVV10 single point, with a search for lower electronic states, 9 runs (80 to 81 atoms): 41 to 260 s each on 16 vCPUs (AMD EPYC, Intel Xeon).", "search for the step's paths with the learned potential PET-MAD and D3(BJ), 2 runs (81 atoms): 190 to 2,891 s each on 16 vCPUs (AMD EPYC, Intel Xeon).", "starts for a second search with the learned potential PET-MAD and D3(BJ), 2 runs (81 atoms): 129 to 166 s each on 8 vCPUs (AMD EPYC).", "searches for saddles and their ends with a learned potential, and not DFT, 2 runs (81 atoms): 28 to 70 s each on one shared H100.", "search for the lowest product with the learned potential PET-MAD and D3(BJ) (81 atoms): 188 s on 16 vCPUs (AMD EPYC).", "r²SCAN+rVV10 relaxation of a molecule in the DFT code, with the learned potential PET-MAD choosing the steps (1 atoms): 36 s on 8 vCPUs (AMD EPYC).", "r²SCAN+rVV10 single point of a molecule in the DFT code, with a search for lower electronic states (1 atoms): 39 s on 8 vCPUs (AMD EPYC).", "r²SCAN+rVV10 search for saddles and their ends in the DFT code, with the learned potential PET-MAD choosing the steps (81 atoms): 443 s on 16 vCPUs (Intel Xeon).", "rev-vdW-DF2 single point of a molecule in the DFT code, with a search for lower electronic states (1 atoms): 11 s on 8 vCPUs (AMD EPYC).", "RPBE single point of a molecule in the DFT code, with a search for lower electronic states (1 atoms): 8 s on 8 vCPUs (AMD EPYC).", "HSE06-D3(BJ) single point of a molecule in the DFT code, with a search for lower electronic states (1 atoms): 8 s on 8 vCPUs (AMD EPYC).", "rev-vdW-DF2 single point, with a search for lower electronic states, 3 runs (80 to 81 atoms): 64 to 110 s each on 16 vCPUs (AMD EPYC).", "RPBE single point, with a search for lower electronic states, 3 runs (80 to 81 atoms): 38 to 114 s each on 16 vCPUs (AMD EPYC, Intel Xeon).", "HSE06-D3(BJ) single point, with a search for lower electronic states (80 atoms): 12 s on one H200.", "HSE06-D3(BJ) single point, with a search for lower electronic states (81 atoms): 527 s on 16 vCPUs (Intel Xeon).", "r²SCAN+rVV10 force constants by finite differences in the DFT code, 4 runs (80 to 81 atoms): 473 to 1,584 s each on 16 vCPUs (AMD EPYC, Intel Xeon).", "r²SCAN+rVV10 force constants by finite differences in the DFT code (1 atoms): 29 s on 8 vCPUs (AMD EPYC).", "single points of a molecule or a capped cluster in HSE06-D3(BJ), ωB97M-V, r²SCAN+rVV10, in a triple-zeta basis, in the DFT code, 5 runs (1 to 29 atoms): 4 to 121 s each on 8 vCPUs (AMD EPYC, Intel Xeon).", "CCSD(T) of a molecule or a capped cluster in a triple-zeta basis, with MP2 in a quadruple-zeta one, in the DFT code, 4 runs (25 to 29 atoms): 337 to 1,277 s each on 32 vCPUs (AMD EPYC, Intel Xeon).", "CCSD(T) of a molecule or a capped cluster in a triple-zeta basis, with MP2 in a quadruple-zeta one, in the DFT code (1 atoms): 3 s on 8 vCPUs (AMD EPYC).", "search for open lines to the bond with the learned potential PET-MAD and D3(BJ) (81 atoms): 266 s on 16 vCPUs (AMD EPYC).", "r²SCAN+rVV10 search for a direct attack in the DFT code, with the learned potential PET-MAD choosing the steps, 5 runs (81 atoms): 370 to 1,267 s each on 16 vCPUs (AMD EPYC, Intel Xeon).", "first guesses at the step's saddles with the learned potential PET-MAD and D3(BJ) (81 atoms): 183 s on 16 vCPUs (AMD EPYC).", "relaxations with a learned potential, and not DFT (81 atoms): 6 s on one shared H100.", "checks of the proposed structures with the learned potential PET-MAD and D3(BJ) (81 atoms): 16 s on 8 vCPUs (Intel Xeon).", "search for an intact product with the learned potential PET-MAD and D3(BJ) (81 atoms): 251 s on 16 vCPUs (AMD EPYC).", "HSE06-D3(BJ) single point, with a search for lower electronic states (81 atoms): 14 s on one H100."]}